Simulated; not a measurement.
{"formula": "Rh5Pt4", "space_group": "I4/mmm", "property": "plasma frequency and Fermi velocity", "method": {"name": "r²SCAN", "program": "The DFT code and BoltzTraP2 26.3.1", "known_error": "In our tests on 28 metals, its plasma frequencies missed the measured ones by 13% in the median and were mostly too high, most of all in the magnets Fe and FeSn, at 1.7 and 2.6 times the measured."}, "notes": ["BoltzTraP2 interpolated the bands from 14322 irreducible k-points. The sums over the Fermi surface are at 300 K, without spin–orbit coupling. The plasma frequency is Drude's, unscreened. All electrons are taken to have one mean free path λ, which isn't calculated. Correlations that make electrons heavier are left out.", "These are the figures of the magnetic order that is given, and can change much with that order.", "The remaining notes are on the crystal's structure and ground state.", "The magnetic orders were compared without spin–orbit coupling, which is strong on Rh, and can change which is lowest."], "caution": "The crystal's structure or ground state is in some doubt; see the notes after the results.", "values": {"plasma_frequency_eV": 7.17, "rms_fermi_velocity_1e5_m_per_s": 4.11, "resistivity_times_mean_free_path_1e-16_ohm_m2": 4.47, "lowest_plasma_frequency_eV": 7.08, "highest_plasma_frequency_eV": 7.35, "resistivity_times_mean_free_path_along_best_axis_1e-16_ohm_m2": 4.19, "resistivity_times_mean_free_path_along_worst_axis_1e-16_ohm_m2": 4.63, "spin_polarisation_of_current_percent": 8}, "structure": {"cell": {"a": 8.204, "c": 3.862}, "sites": [["Rh", "2a", 0, 0, 0], ["Rh", "8h", 0.3358, 0.3358, 0], ["Pt", "8i", 0.3282, 0, 0]], "relaxed_in": "r²SCAN", "starting_structure": "a calculated one from the Alexandria database"}, "ground_state": {"method": "r²SCAN", "program": "dft", "energy_above_hull_meV_per_atom": 5, "magnetic_order": "ferromagnetic", "kind_of_order_is_decided_in_this_method": false}, "notes_on_the_results": {"notes": ["The plasma frequency is 7.08 eV in the ab plane and 7.35 along c, with a root mean square of 7.17.", "The resistivity times λ is 4.63 × 10⁻¹⁶ Ω m² in the ab plane and 4.19 along c, with a harmonic mean of 4.47.", "The mean plasma frequency is 5.27 eV for the majority spin and 4.87 eV for the minority spin, which add in squares. In these sums the two spins have 1.07 and 0.61 states per eV and atom, with root-mean-square velocities of 3.79 and 4.63 × 10⁵ m/s. With one relaxation time, the current's spin polarisation is 8%, in favour of the majority spin.", "The remaining notes are on the crystal's structure and ground state.", "The magnetic order is undecided, since the lowest states are too close to rank with confidence. DFT often gives a metal weak moments that the real one lacks, so this one's may not be real."]}, "run_times": {"this_property": ["r²SCAN single point with band energies, 64 runs (9 atoms, 648 k-points, spin-polarised): from 13 s (bands at 332 k-points) to 1.7 min (bands at 468 k-points) on 16 vCPUs, summing to 35 min.", "BoltzTraP2, band interpolation and Boltzmann transport, 5 runs (9 atoms, 26 bands): from 16 s (357 irreducible k-points) to 82 s (2,418 irreducible k-points) on 4 vCPUs (AMD EPYC), summing to 3.4 min.", "BoltzTraP2, band interpolation and Boltzmann transport, 2 runs (9 atoms, 26 bands): 4.3 min (7,017 irreducible k-points) and 19 min (14,322 irreducible k-points) on 32 vCPUs.", "Together these used 22 vCPU-hours."]}}